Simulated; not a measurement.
{"formula": "Ca3BiP", "space_group": "C2/m", "property": "relaxed structure and formation energy", "method": {"name": "r²SCAN+rVV10", "program": "our DFT code"}, "notes": ["A learned potential took the relaxation's first steps, and DFT finished it. No distortion of lower symmetry was looked for, except any that an order of spins or orbitals brings, so the crystal may be unstable against one.", "The values with spin–orbit coupling rest on a further run, with no atom moved. All the others leave it out. In our tests on six compounds, our DFT code and VASP differed by 0.01 eV per atom on average in the coupling's effect on the formation energy.", "The hull is built from a list of measured and predicted phases of these elements, in the same method. Most of those were relaxed by a learned potential and then loosely by DFT, which in a few left the potential's cell as it was.", "Without spin–orbit coupling, which lowers free atoms of Tl, Pb, Bi and Po, the cohesive energy is too high.", "A label such as Ca1 counts that element's sites, in the structure's order.", "The formation energy is relative to fcc Ca, rhombohedral Bi and black P (measured enthalpies usually start from red P or else from white P, which lies higher).", "Without spin–orbit coupling, the gap in r²SCAN+rVV10 of a compound of Pb, Bi or Po can be far wider than the real one, as it is in PbTe and Bi₂Te₃.", "With spin–orbit coupling a gap in r²SCAN+rVV10 is usually too narrow, so it needn't be nearer the real one than the gap without."], "structure": {"cell": {"a": 15.826, "b": 4.755, "c": 8.274, "beta": 112.78}, "sites": [["Ca", "2a", 0, 0, 0], ["Ca", "2c", 0, 0, 0.5], ["Ca", "4i", 0.2547, 0, 0.3189], ["Ca", "4i", 0.3545, 0, 0.0393], ["Bi", "4i", 0.4083, 0, 0.7053], ["P", "4i", 0.1634, 0, 0.8131]], "relaxed_in": "r²SCAN+rVV10", "before_relaxation": {"source": "a calculated one from the Alexandria database", "space_group": "C2/m", "cell": {"a": 16.039, "b": 4.749, "c": 8.443, "beta": 113.19}, "sites": [["Ca", "2a", 0, 0, 0], ["Ca", "2c", 0, 0, 0.5], ["Ca", "4i", 0.2559, 0, 0.3227], ["Ca", "4i", 0.3525, 0, 0.0399], ["Bi", "4i", 0.4086, 0, 0.7084], ["P", "4i", 0.1643, 0, 0.8068]]}}, "values": {"formation_energy_eV_per_atom": -1.166, "energy_above_hull_meV_per_atom": 58, "cohesive_energy_eV_per_atom": 3.71, "band_gap_eV": 0.92, "gap_is_direct": false, "least_direct_gap_eV": 1.44, "density_g_per_cm3": 4.17, "volume_Å3_per_atom": 28.7, "magnetic_order": "none", "formation_energy_with_spin_orbit_eV_per_atom": -1.151, "band_gap_with_spin_orbit_eV": 0.73, "least_direct_gap_with_spin_orbit_eV": 1.26, "dimensions_of_bonding": 3, "is_polar": false, "nearest_neighbours_Å": {"Ca–P": 2.74, "Ca–Bi": 3.18}, "neighbours": {"Ca1": "4 Bi at 3.31 Å, 6 Ca (4 at 3.41 and 2 at 3.87 Å) and 2 P at 3.49 Å", "Ca2": "2 P at 2.87 Å (180° apart) and 4 Bi at 3.54 Å", "Ca3": "2 P at 3.10 Å, 3 Bi (1 at 3.18 and 2 at 3.46 Å) and 6 Ca (1 at 3.27, 2 at 3.67 and 3 at 3.87 Å)", "Ca4": "3 P (2 at 2.74 and 1 at 2.88 Å), 2 Bi at 3.19 and 3.52 Å and 3 Ca (1 at 3.27 and 2 at 3.41 Å)", "Bi": "9 Ca at 3.18 to 3.54 Å", "P": "7 Ca (6 at 2.74 to 3.10 and 1 at 3.49 Å)"}, "lowest_mixture_of_other_formulas": [{"formula": "Ca3Bi2", "space_group": "Pnma", "share_of_atoms": 0.5, "formation_energy_eV_per_atom": -1.056, "structure_is_from": "our own calculations"}, {"formula": "Ca3P2", "space_group": "C2/m", "share_of_atoms": 0.5, "formation_energy_eV_per_atom": -1.333, "structure_is_from": "OQMD"}], "energy_above_that_mixture_meV_per_atom": 29}, "notes_on_the_results": {"notes": ["Through their 2 P, Ca1 and Ca2 each share corners with 12 Ca (Ca–P–Ca 65 to 160°). Through its 2 P, Ca3 shares an edge with 1 Ca, and corners with 10 Ca (Ca–P–Ca 76 to 162°). Through its 3 P, Ca4 shares edges with 3 Ca, and corners with 12 Ca (Ca–P–Ca 65 to 162°). That count leaves out Bi.", "The crystal lies 58 meV per atom above another structure of this formula, one from OQMD in space group Pnma. That structure has a formation energy of −1.223 eV per atom and 30.9 Å³ per atom, and is listed with 20 atoms in its primitive cell. On its own mesh of k-points, that structure's gap is 1.4 eV in r²SCAN+rVV10.", "No moments survive from a start with parallel spins.", "The band gap is indirect, from Γ to the zone-boundary point k = (0.5, 0.5, −0.5). The least direct gap lies at Γ. Here k is in the reciprocal axes of the conventional cell."], "on_the_method": {"known_error": "On compounds with a large volume per atom in our tests, it missed measured formation enthalpies by 0.06 eV per atom and volumes by 1.7% on average. Its competing phases and elements may have used any of our builds. Put on one zero, their energies agreed within 0.13 meV per atom in nine of ten, but about one magnetic run in fifty ended in another state."}}, "run_times": {"relaxation_and_ground_state": ["The learned potential PET-MAD, first guess at the structure, which DFT may not use (10 atoms): 12 s on 4 vCPUs (AMD EPYC).", "Our DFT code, r²SCAN+rVV10 single point, 2 runs (10 atoms): 14 s (48 k-points) and 22 s (36 k-points, spin-polarised) on 4 vCPUs (Intel Xeon).", "Our DFT code, r²SCAN+rVV10 single point (10 atoms, 160 k-points): 10 s on 16 vCPUs (Intel Xeon).", "Our DFT code, r²SCAN+rVV10 relaxation (10 atoms, 36 k-points, 5 steps): 10 s on 16 vCPUs (Intel Xeon).", "Our DFT code, r²SCAN+rVV10 single point with band energies (10 atoms, 96 k-points, bands at 142 k-points): 7 s on 16 vCPUs (AMD EPYC).", "Our DFT code, r²SCAN+rVV10 single point with band energies (10 atoms, 96 k-points, bands at 12 k-points): 21 s on 4 vCPUs (Intel Xeon).", "Our DFT code, r²SCAN+rVV10+SOC single point with band energies, 2 runs (10 atoms, 48 k-points): 18 s (bands at 11 k-points) and 28 s (with a search for the band edges over many further k-points) on 16 vCPUs (Intel Xeon).", "Together these used 24 vCPU-minutes."]}}